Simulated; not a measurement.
{"material": "TaSi₂ on β-Ga₂O₃(001)", "family": "contacts to zinc oxide and gallium oxide", "design": {"semiconductor": "beta-Ga2O3", "face": "(001)", "contact": "TaSi2"}, "name": "TaSi₂ on β-Ga₂O₃(001)", "semiconductor": "beta-Ga2O3", "semiconductor_face": "(001)", "contact": "TaSi2", "contact_structure": "CrSi₂ type", "contact_space_group": "P6_222", "spin": "none, so any magnetic order is left out", "terminating_element": null, "segregated_element": null, "method": "Periodic cells of alternating semiconductor and contact, each with two interfaces and its own orientation of the contact, which takes the strain. The learned potential PET-MAD chose each cell's endings and arrangement. The DFT code then relaxed all but the semiconductor's middle in r²SCAN (PAW, 480 eV). A barrier joins r²SCAN's Fermi level to the bulk's HSE06 band edges through the electrostatic potential in that middle. It and the interface energy are means of the cell's two interfaces. The interface energy is against the bulk semiconductor and the strained contact, whose strain energy is the learned potential's, at the chemical potentials given, which are in the middle of any range that is left free, and against the pure element for any added atoms. That with no reservoir has each cell at the potentials that favour it least, of those that the two crystals allow. A relaxation has settled once its forces are under 0.12 eV/Å and the next step promises under 0.03 eV, or once they are under 0.35 eV/Å and two steps have gained under 0.03 eV.", "check_against_measurements": {"summary": "This method failed its comparison with measurements on such contacts. Against published electron barriers of 28 contacts on ZnO and β-Ga₂O₃, it was 0.57 eV off (root mean square), and 0.28 eV too low on average. The difference between two contacts was 0.75 eV off, which is worse than the 0.25 eV of predicting none, as it makes barriers vary with the metal far more than measured ones do. Compounds and interface energies are unchecked. That comparison came before the search was made to favour stoichiometric faces, and a rerun of most of its cases was still worse than predicting none. The calculated gaps of ZnO and β-Ga₂O₃ are only 2.50 and 4.19 eV, against a measured 3.35 (as quoted in Allen's thesis, University of Canterbury, 2008) and 4.88 (as quoted by Mock et al., Physical Review B 96, 245205, 2017), so hole barriers are probably too low. So these values are this method's, and aren't known to be a real contact's.", "properties": {}}, "notes": ["with one cell, the barrier is that of the arrangement found, and another search could give a different one", "every interface is clean and at 0 K; the search lets the outer 3 to 4 Å of each crystal mix, which for a reactive metal can take up most or all of the contact, as that may be only 11 Å thick", "the search is short and can miss the lowest arrangement, and the barriers have no image lowering or band bending", "the k-mesh is shifted to leave out the zone's centre, so states at a band's very edge aren't sampled; a negative barrier means that the Fermi level lies in the band, and its size is rough", "in choosing the cells, any more or less O than a stoichiometric face has was priced at whichever end of the semiconductor's range of chemical potentials favours it least"], "caution": "Some of these results are doubtful; see the notes after them.", "electron_barrier_eV": 0.3, "hole_barrier_eV": 3.88, "hse06_band_gap_eV": 4.19, "interface_energy_J_per_m2": 1.48, "interface_energy_with_no_reservoir_J_per_m2": 1.88, "values_are": "means over the cells", "cells_without_a_result": 0, "barrier_standard_error_eV": 0.27, "barrier_standard_error_is": "from the 0.27 eV by which such a contact's cells usually scatter", "chemical_potentials_against_the_elements_eV": {"Ga": -2.61, "O": -1.74, "Ta": -0.69, "Si": -0.35}, "cells": [{"contact_face": "(10-10)", "contact_strains_percent": [-4.6, -6.5], "area_angstrom2": 55.9, "formula": "Ga48O72Si36Ta22", "electron_barrier_eV": 0.3, "hole_barrier_eV": 3.88, "interface_energy_J_per_m2": 1.48, "k_mesh": [4, 4, 1], "largest_force_eV_per_angstrom": 0.066, "relaxation_settled": true, "thickest_mixed_layer_angstrom": 0.0, "contact_atoms": 58, "contact_atoms_over_3.6_angstrom_from_the_semiconductors": 38, "structure_from_the_learned_potential": {"lattice_angstrom": [[4.557, 6.128, 0.0], [-4.557, 6.128, 0.0], [1.527, -3.482, 37.257]], "species": ["Si", "Si", "Si", "Si", "Ta", "Ta", "Si", "Si", "Si", "Si", "Si", "Si", "Ta", "Ta", "Ta", "Ta", "O", "O", "O", "Ga", "Ga", "Ga", "O", "O", "O", "Ga", "Ga", "Ga", "O", "O", "O", "O", "O", "O", "Ga", "Ga", "Ga", "O", "O", "O", "Ga", "Ga", "Ga", "O", "O", "O", "O", "O", "O", "Ga", "Ga", "Ga", "O", "O", "O", "Ga", "Ga", "Ga", "O", "O", "O", "O", "O", "O", "Ga", "Ga", "Ga", "O", "O", "O", "Ga", "Ga", "Ga", "O", "O", "O", "O", "O", "O", "Ga", "Ga", "Ga", "O", "O", "O", "Ga", "Ga", "Ga", "O", "O", "O", "O", "O", "O", "Ga", "Ga", "Ga", "O", "O", "O", "Ga", "Ga", "Ga", "O", "O", "O", "O", "O", "O", "Ga", "Ga", "Ga", "O", "O", "O", "Ga", "Ga", "Ga", "O", "O", "O", "O", "O", "O", "Ga", "Ga", "Ga", "O", "O", "O", "Ga", "Ga", "Ga", "O", "O", "O", "Ta", "Ta", "Ta", "Ta", "Si", "Si", "Si", "Si", "Si", "Si", "Ta", "Ta", "Si", "Si", "Si", "Si", "Si", "Si", "Ta", "Ta", "Ta", "Ta", "Si", "Si", "Si", "Si", "Si", "Si", "Ta", "Ta", "Si", "Si", "Si", "Si", "Si", "Si", "Ta", "Ta", "Ta", "Ta", "Si", "Si"], "cartesian_positions_angstrom": [[0.665, 7.474, -15.051], [-1.54, 5.484, -15.049], [0.645, 1.344, -15.048], [3.031, 5.475, -15.052], [1.844, 3.396, -14.474], [1.837, 9.546, -14.456], [0.675, 5.423, -13.725], [-1.525, 7.524, -13.693], [-3.919, 5.449, -13.667], [3.018, 7.521, -13.635], [-0.45, 3.433, -13.113], [-0.377, 9.536, -13.007], [0.788, 1.38, -12.302], [2.904, 5.431, -12.306], [0.699, 7.398, -12.3], [-1.61, 5.514, -12.291], [-0.162, 6.303, -10.766], [-2.934, 6.341, -10.762], [3.033, 6.241, -10.521], [-1.501, 3.503, -10.469], [1.633, 3.569, -10.403], [-0.093, 9.606, -10.367], [1.454, 8.4, -10.315], [0.048, 2.278, -10.252], [-1.514, 8.545, -9.798], [-1.525, 6.679, -9.395], [0.008, 0.492, -9.385], [1.524, 6.614, -9.359], [0.06, 10.82, -8.912], [-1.513, 4.679, -8.849], [1.48, 4.712, -8.826], [0.013, 6.784, -8.123], [-3.049, 6.764, -8.116], [3.051, 6.762, -8.07], [-3.015, 4.796, -7.471], [-0.016, 4.803, -7.459], [3.023, 4.819, -7.409], [1.523, 9.014, -7.243], [0.004, 2.895, -7.221], [-1.522, 9.06, -7.11], [-3.039, 8.093, -6.78], [0.001, 8.103, -6.778], [-1.515, 1.977, -6.768], [-1.52, 5.166, -6.289], [0.016, 11.281, -6.305], [1.5, 5.183, -6.281], [3.038, 7.609, -5.035], [0.004, 7.606, -5.039], [-3.043, 7.598, -5.039], [-1.519, 4.751, -4.484], [0.0, 10.878, -4.484], [1.519, 4.751, -4.484], [-1.519, 9.885, -4.196], [0.0, 3.757, -4.196], [1.519, 9.885, -4.196], [-1.519, 7.976, -3.866], [0.0, 1.848, -3.866], [1.519, 7.976, -3.866], [-1.519, 6.085, -3.178], [0.0, 12.213, -3.178], [1.519, 6.085, -3.178], [3.038, 8.141, -2.462], [0.0, 8.141, -2.462], [-3.038, 8.141, -2.462], [3.038, 6.251, -1.775], [0.0, 6.251, -1.775], [-3.038, 6.251, -1.775], [3.038, 4.341, -1.445], [0.0, 4.341, -1.445], [-3.038, 4.341, -1.445], [-1.519, 3.348, -1.156], [0.0, 9.476, -1.156], [1.519, 3.348, -1.156], [-1.519, 6.604, -0.616], [0.0, 0.476, -0.616], [1.519, 6.604, -0.616], [-1.519, 2.88, 0.616], [0.0, 9.008, 0.616], [1.519, 2.88, 0.616], [-1.519, 6.136, 1.156], [0.0, 0.008, 1.156], [1.519, 6.136, 1.156], [3.038, 5.143, 1.445], [0.0, 5.143, 1.445], [-3.038, 5.143, 1.445], [-1.519, 9.361, 1.775], [0.0, 3.233, 1.775], [1.519, 9.361, 1.775], [-1.519, 7.471, 2.462], [0.0, 1.343, 2.462], [1.519, 7.471, 2.462], [-1.519, 3.399, 3.178], [0.0, 9.527, 3.178], [1.519, 3.399, 3.178], [3.038, 7.636, 3.866], [0.0, 7.636, 3.866], [-3.038, 7.636, 3.866], [3.038, 5.727, 4.196], [0.0, 5.727, 4.196], [-3.038, 5.727, 4.196], [-1.519, 4.734, 4.484], [0.0, 10.861, 4.484], [1.519, 4.734, 4.484], [-1.523, 8.014, 5.038], [0.0, 1.876, 5.035], [1.524, 8.006, 5.039], [-1.538, 4.302, 6.282], [-0.001, 10.444, 6.288], [1.535, 4.332, 6.305], [0.006, 1.381, 6.768], [1.522, 7.508, 6.777], [-1.519, 7.518, 6.779], [-0.001, 6.552, 7.107], [-3.034, 6.59, 7.219], [3.044, 6.597, 7.241], [-0.015, 4.665, 7.41], [-3.055, 4.682, 7.458], [3.062, 4.687, 7.471], [0.013, 2.725, 8.068], [-1.531, 8.846, 8.114], [1.534, 8.828, 8.12], [-1.56, 4.774, 8.826], [0.008, 10.929, 8.849], [1.582, 4.792, 8.913], [-1.514, 2.874, 9.36], [1.53, 2.866, 9.387], [-0.004, 8.928, 9.39], [0.006, 7.06, 9.793], [-2.998, 7.204, 10.252], [2.978, 7.211, 10.313], [1.429, 6.007, 10.367], [-1.408, 5.915, 10.401], [0.015, 12.104, 10.468], [-0.005, 3.256, 10.511], [-1.414, 9.265, 10.758], [1.362, 9.302, 10.766], [-0.08, 10.087, 12.284], [2.233, 8.195, 12.3], [-2.238, 8.086, 12.3], [-0.133, 4.04, 12.308], [1.152, 6.06, 13.009], [-3.469, 6.029, 13.108], [-0.009, 1.942, 13.629], [2.163, 4.019, 13.666], [0.002, 8.073, 13.69], [-2.357, 4.043, 13.733], [3.362, 6.05, 14.452], [-1.186, 6.072, 14.475], [-0.014, 10.112, 15.046], [0.0, 3.992, 15.049], [-2.386, 8.124, 15.047], [2.192, 8.12, 15.051], [-3.476, 6.055, 15.716], [1.092, 6.06, 15.736], [-2.334, 3.994, 16.524], [2.228, 3.995, 16.516], [-0.05, 8.119, 16.522], [-0.053, 1.991, 16.519], [-1.192, 6.058, 17.287], [3.368, 6.058, 17.288], [-0.094, 10.137, 17.965], [-0.096, 4.01, 17.964], [2.271, 8.104, 17.968], [-2.29, 8.104, 17.962], [-3.472, 6.056, 18.627], [1.087, 6.056, 18.627], [-0.095, 8.104, 19.291], [-0.093, 1.977, 19.29], [-2.29, 4.011, 19.295], [2.271, 4.01, 19.289], [3.366, 6.058, 19.966], [-1.195, 6.058, 19.968], [-0.053, 10.123, 20.735], [-0.05, 3.996, 20.731], [-2.333, 8.12, 20.729], [2.229, 8.12, 20.737], [-3.474, 6.061, 21.538], [1.094, 6.055, 21.519]]}, "structure_relaxed_in_r2scan": {"lattice_angstrom": [[4.557, 6.128, 0.0], [-4.557, 6.128, 0.0], [1.517, -3.383, 37.428]], "species": ["Si", "Si", "Si", "Si", "Ta", "Ta", "Si", "Si", "Si", "Si", "Si", "Si", "Ta", "Ta", "Ta", "Ta", "O", "O", "O", "Ga", "Ga", "Ga", "O", "O", "O", "Ga", "Ga", "Ga", "O", "O", "O", "O", "O", "O", "Ga", "Ga", "Ga", "O", "O", "O", "Ga", "Ga", "Ga", "O", "O", "O", "O", "O", "O", "Ga", "Ga", "Ga", "O", "O", "O", "Ga", "Ga", "Ga", "O", "O", "O", "O", "O", "O", "Ga", "Ga", "Ga", "O", "O", "O", "Ga", "Ga", "Ga", "O", "O", "O", "O", "O", "O", "Ga", "Ga", "Ga", "O", "O", "O", "Ga", "Ga", "Ga", "O", "O", "O", "O", "O", "O", "Ga", "Ga", "Ga", "O", "O", "O", "Ga", "Ga", "Ga", "O", "O", "O", "O", "O", "O", "Ga", "Ga", "Ga", "O", "O", "O", "Ga", "Ga", "Ga", "O", "O", "O", "O", "O", "O", "Ga", "Ga", "Ga", "O", "O", "O", "Ga", "Ga", "Ga", "O", "O", "O", "Ta", "Ta", "Ta", "Ta", "Si", "Si", "Si", "Si", "Si", "Si", "Ta", "Ta", "Si", "Si", "Si", "Si", "Si", "Si", "Ta", "Ta", "Ta", "Ta", "Si", "Si", "Si", "Si", "Si", "Si", "Ta", "Ta", "Si", "Si", "Si", "Si", "Si", "Si", "Ta", "Ta", "Ta", "Ta", "Si", "Si"], "cartesian_positions_angstrom": [[0.664, 7.4, -15.072], [-1.503, 5.434, -15.077], [0.65, 1.275, -15.073], [3.064, 5.44, -15.073], [1.874, 3.341, -14.485], [1.862, 9.485, -14.513], [0.68, 5.369, -13.726], [-1.506, 7.46, -13.697], [-3.915, 5.385, -13.689], [3.035, 7.464, -13.622], [-0.426, 3.373, -13.15], [-0.356, 9.455, -13.131], [0.822, 1.298, -12.296], [2.926, 5.346, -12.318], [0.723, 7.338, -12.264], [-1.606, 5.458, -12.298], [-0.147, 6.293, -10.731], [-2.938, 6.31, -10.732], [3.029, 6.257, -10.523], [-1.507, 3.467, -10.458], [1.642, 3.609, -10.424], [-0.124, 9.635, -10.394], [1.437, 8.385, -10.302], [0.09, 2.274, -10.272], [-1.538, 8.548, -9.778], [-1.528, 6.698, -9.398], [0.009, 0.481, -9.414], [1.522, 6.607, -9.371], [0.033, 10.825, -8.847], [-1.517, 4.684, -8.812], [1.487, 4.718, -8.787], [0.007, 6.791, -8.097], [-3.053, 6.774, -8.096], [3.05, 6.788, -8.063], [-3.022, 4.823, -7.47], [-0.016, 4.829, -7.455], [3.031, 4.839, -7.429], [1.52, 9.045, -7.171], [0.002, 2.923, -7.154], [-1.522, 9.083, -7.051], [-3.039, 8.104, -6.786], [-0.002, 8.113, -6.78], [-1.516, 1.985, -6.769], [-1.521, 5.196, -6.262], [0.011, 11.307, -6.275], [1.507, 5.205, -6.258], [3.038, 7.628, -5.015], [0.004, 7.624, -5.02], [-3.043, 7.62, -5.021], [-1.519, 4.751, -4.484], [0.0, 10.878, -4.484], [1.519, 4.751, -4.484], [-1.519, 9.885, -4.196], [0.0, 3.757, -4.196], [1.519, 9.885, -4.196], [-1.519, 7.976, -3.866], [0.0, 1.848, -3.866], [1.519, 7.976, -3.866], [-1.519, 6.085, -3.178], [0.0, 12.213, -3.178], [1.519, 6.085, -3.178], [3.038, 8.141, -2.462], [0.0, 8.141, -2.462], [-3.038, 8.141, -2.462], [3.038, 6.251, -1.775], [0.0, 6.251, -1.775], [-3.038, 6.251, -1.775], [3.038, 4.341, -1.445], [0.0, 4.341, -1.445], [-3.038, 4.341, -1.445], [-1.519, 3.348, -1.156], [0.0, 9.476, -1.156], [1.519, 3.348, -1.156], [-1.519, 6.604, -0.616], [0.0, 0.476, -0.616], [1.519, 6.604, -0.616], [-1.519, 2.88, 0.616], [0.0, 9.008, 0.616], [1.519, 2.88, 0.616], [-1.519, 6.136, 1.156], [0.0, 0.008, 1.156], [1.519, 6.136, 1.156], [3.038, 5.143, 1.445], [0.0, 5.143, 1.445], [-3.038, 5.143, 1.445], [-1.519, 9.361, 1.775], [0.0, 3.233, 1.775], [1.519, 9.361, 1.775], [-1.519, 7.471, 2.462], [0.0, 1.343, 2.462], [1.519, 7.471, 2.462], [-1.519, 3.399, 3.178], [0.0, 9.527, 3.178], [1.519, 3.399, 3.178], [3.038, 7.636, 3.866], [0.0, 7.636, 3.866], [-3.038, 7.636, 3.866], [3.038, 5.727, 4.196], [0.0, 5.727, 4.196], [-3.038, 5.727, 4.196], [-1.519, 4.734, 4.484], [0.0, 10.861, 4.484], [1.519, 4.734, 4.484], [-1.524, 7.988, 5.024], [-0.0, 1.852, 5.017], [1.523, 7.983, 5.022], [-1.532, 4.274, 6.256], [-0.004, 10.413, 6.262], [1.531, 4.3, 6.273], [0.002, 1.362, 6.77], [1.516, 7.489, 6.78], [-1.52, 7.498, 6.786], [-0.004, 6.52, 7.052], [-3.038, 6.552, 7.156], [3.039, 6.558, 7.173], [-0.008, 4.635, 7.43], [-3.055, 4.646, 7.457], [3.053, 4.652, 7.473], [0.011, 2.686, 8.065], [-1.535, 8.826, 8.099], [1.525, 8.81, 8.1], [-1.552, 4.755, 8.791], [0.002, 10.919, 8.816], [1.549, 4.776, 8.853], [-1.518, 2.864, 9.375], [1.527, 2.862, 9.418], [-0.01, 8.9, 9.402], [-0.021, 7.05, 9.784], [-2.95, 7.196, 10.276], [2.956, 7.212, 10.307], [1.394, 5.963, 10.4], [-1.398, 5.859, 10.43], [0.012, 12.129, 10.463], [-0.011, 3.213, 10.526], [-1.42, 9.287, 10.736], [1.371, 9.303, 10.735], [-0.091, 10.133, 12.302], [2.24, 8.252, 12.266], [-2.218, 8.163, 12.298], [-0.115, 4.117, 12.322], [1.162, 6.134, 13.131], [-3.466, 6.088, 13.15], [-0.005, 1.997, 13.624], [2.157, 4.075, 13.692], [0.012, 8.129, 13.699], [-2.362, 4.091, 13.73], [3.38, 6.103, 14.513], [-1.166, 6.12, 14.486], [0.012, 10.154, 15.079], [0.022, 4.02, 15.075], [-2.39, 8.184, 15.073], [2.181, 8.187, 15.072], [-3.451, 6.103, 15.74], [1.1, 6.106, 15.768], [-2.307, 4.047, 16.583], [2.252, 4.043, 16.58], [-0.049, 8.165, 16.583], [-0.056, 2.033, 16.578], [-1.176, 6.104, 17.39], [3.379, 6.101, 17.38], [-0.092, 10.181, 18.052], [-0.095, 4.048, 18.056], [2.294, 8.156, 18.056], [-2.267, 8.151, 18.046], [-3.455, 6.101, 18.713], [1.1, 6.102, 18.714], [-0.095, 8.155, 19.372], [-0.092, 2.022, 19.376], [-2.267, 4.051, 19.382], [2.294, 4.047, 19.371], [3.379, 6.102, 20.046], [-1.177, 6.099, 20.037], [-0.057, 10.17, 20.85], [-0.049, 4.038, 20.845], [-2.307, 8.157, 20.845], [2.253, 8.16, 20.849], [-3.452, 6.101, 21.688], [1.098, 6.098, 21.66]]}}], "notes_on_the_results": {"notes": ["at electron barriers under 0.31 eV the Fermi level is inside r²SCAN's own conduction band, whose electrons may hold the barrier up", "the search could add or remove atoms at the chemical potentials given, as if from a reservoir, and the interface energy includes what that gained; had the two crystals been their only source, with pure elements left over, the same cells would give 1.88 J/m², or less if those elements reacted in turn", "the valence edge is the highest level on the k-mesh, without spin–orbit coupling, so the gap and the hole barrier may be a little over this method's converged values"]}, "run_times": ["structure search with the learned potential PET-MAD (178 atoms): 711 s on 16 vCPUs (Intel Xeon).", "r²SCAN relaxation (178 atoms): 231 s on 16 vCPUs (AMD EPYC).", "r²SCAN single point (178 atoms): 759 s on 16 vCPUs (AMD EPYC)."]}